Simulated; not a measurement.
{"formula": "HoCo2Ge2", "space_group": "I4/mmm", "property": "surface energy and work function", "of": {"face": "(1 0 1)", "termination": "half a plane of Ho, with Co at 0.92 Å beneath it as cut"}, "method": {"name": "r²SCAN on a slab", "program": "our DFT code"}, "notes": ["The cut leaves half of one plane on each side, and a face that ends in a whole plane can have very different values.", "The slab is bare and stoichiometric. A learned potential (PET-OMat) chose its cut and starting positions, from which r²SCAN relaxed it.", "The remaining notes are on the crystal's structure and ground state.", "Ho is calculated as trivalent, with its 4f electrons held in the core, so their moment and levels are left out. Its PAW file is pslibrary's, regenerated with an added f projector that was set by agreement with VASP.", "r²SCAN can give a metal moments that are too large, or that the real one lacks, and can choose the wrong order."], "caution": "Some of these results are doubtful; see the notes after them.", "structure": {"cell": {"a": 3.984, "c": 9.814}, "sites": [["Ho", "2a", 0, 0, 0], ["Co", "4d", 0, 0.5, 0.25], ["Ge", "4e", 0, 0, 0.3703]], "relaxed_in": "r²SCAN", "starting_structure": "a calculated one from the Materials Project", "slab": {"atoms": 60, "thickness_A": 11.1, "surface_cell": {"a": 7.97, "b": 11.35, "gamma": 69.0}}}, "values": {"surface_energy_J_per_m2": null, "work_function_eV": null}, "ground_state": {"method": "r²SCAN", "program": "our DFT code", "energy_above_hull_meV_per_atom": 0, "magnetic_order_without_4f_moments": "antiferromagnetic"}, "notes_on_the_results": {"notes": ["The slab, or the cell that it's set against, may not have kept the crystal's state of spins and orbitals. So its figures are unreliable, and none is given as a value.", "The cut breaks 19.0 Ho–Co (3.16 Å), 19.0 Ho–Ge (3.06 to 3.12 Å), 9.5 Co–Co (2.79 to 2.85 Å) and 9.5 Co–Ge (2.32 Å) bonds per nm², for the two new faces together.", "The remaining notes are on the crystal's structure and ground state.", "In its magnetic order, a distortion strains the crystal by up to 1.1%, which is averaged out in the structure that is given."], "on_the_method": {"known_error": "None applies, since it gives no value."}}, "run_times": {"this_property": ["The learned potential PET-OMat, first guess at the structure, which DFT may not use (10 atoms): 10 s on 4 vCPUs (AMD EPYC).", "The learned potential PET-OMat, screening and relaxations of candidate slabs, 3 runs (at most 96 atoms): from 63 s (1 face) to 4.1 min (12 faces) on 16 vCPUs (AMD EPYC), summing to 6.4 min.", "Our DFT code, r²SCAN relaxation in a fixed cell, 5 runs (spin-polarised, cell with vacuum): from 4.0 min (30 atoms, 49 k-points, 5 steps) to 17 min (60 atoms, 20 k-points, 8 steps) on 16 vCPUs (Intel Xeon), summing to 41 min.", "Our DFT code, r²SCAN single point, 10 runs (spin-polarised): from 88 s (10 atoms, 1,400 k-points) to 6.5 min (60 atoms, 50 k-points, cell with vacuum) on 16 vCPUs (Intel Xeon), summing to 36 min.", "Together these used 22 vCPU-hours.", "These runs were for 5 cuts of its faces together."]}}